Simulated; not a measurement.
{"formula": "Ba4AsP", "space_group": "P4/mmm", "property": "relaxed structure and formation energy", "method": {"name": "r²SCAN+rVV10", "program": "dft"}, "notes": ["A learned potential took the relaxation's first steps, and DFT finished it. No distortion of lower symmetry was looked for, except any that an order of spins or orbitals brings, so the crystal may be unstable against one.", "The states at the Fermi level are averaged over about 0.1 eV.", "The formation energy is relative to bcc Ba, grey As and black P (measured enthalpies usually start from red P or else from white P, which lies higher).", "Our list of phases has no other structure of this formula, so none was compared."], "structure": {"cell": {"a": 5.442, "c": 7.756}, "sites": [["Ba", "4i", 0, 0.5, 0.2553], ["As", "1a", 0, 0, 0], ["P", "1d", 0.5, 0.5, 0.5]], "relaxed_in": "r²SCAN+rVV10", "before_relaxation": {"source": "a calculated one from the Alexandria database", "space_group": "P4/mmm", "cell": {"a": 5.525, "c": 7.843}, "sites": [["Ba", "4i", 0, 0.5, 0.2564], ["As", "1a", 0, 0, 0], ["P", "1d", 0.5, 0.5, 0.5]]}}, "values": {"formation_energy_eV_per_atom": -1.09, "energy_above_hull_meV_per_atom": 12, "cohesive_energy_eV_per_atom": 3.68, "band_gap_eV": 0.0, "states_at_fermi_level_per_eV_per_atom": 0.45, "unenhanced_sommerfeld_coefficient_mJ_per_K2_per_mol_of_atoms": 1.06, "density_g_per_cm3": 4.74, "volume_Å3_per_atom": 38.28, "magnetic_order": "ferrimagnetic", "kind_of_order_is_decided_in_this_method": true, "net_moment_μB_per_formula_unit": 0.04, "dimensions_of_bonding": 3, "is_polar": false, "nearest_neighbours_Å": {"Ba–P": 3.32, "Ba–As": 3.37}, "neighbours": {"Ba": "2 P at 3.32 Å and 2 As at 3.37 Å [BaP₂As₂ tetrahedron]", "As": "8 Ba at 3.37 Å [AsBa₈ cube]", "P": "8 Ba at 3.32 Å [PBa₈ cube]"}, "shortest_distances_of_other_pairs_Å": {"Ba–Ba": 3.8}, "lowest_mixture_of_other_formulas": [{"formula": "Ba5As3", "space_group": "P6_3/mcm", "share_of_atoms": 0.444, "formation_energy_eV_per_atom": -1.288, "structure_is_from": "the Materials Project"}, {"formula": "Ba5P3", "space_group": "P6_3/mcm", "share_of_atoms": 0.444, "formation_energy_eV_per_atom": -1.191, "structure_is_by_analogy": true}, {"formula": "Ba", "share_of_atoms": 0.111}], "energy_above_that_mixture_meV_per_atom": 12}, "notes_on_the_results": {"notes": ["The hull is built from a list of measured and predicted phases of these elements, in the same method. Most of those were relaxed by a learned potential and then loosely by DFT, which in a few left the potential's cell as it was. Unlike the crystal, the competing phases and elements weren't searched for opposed orders of spins that no one atom holds, which could lower some of them.", "Through its 2 As and 2 P, Ba shares edges with 6 Ba, and corners with 16 Ba (Ba–P/As–Ba 108 to 180°).", "Each spin is spread over several atoms or lies between them. The spin density's absolute value adds up to 1.17 μB per formula unit, and the moments within atomic spheres, without their signs, to 0.02. The state that counts as parallel spins has a net moment of 1.29 μB per formula unit. DFT often gives a metal weak moments that the real one lacks, so this one's may not be real."], "on_the_method": {"known_error": "On compounds with a large volume per atom in our tests, it missed measured formation enthalpies by 0.06 eV per atom and volumes by 1.7% on average. Its competing phases and elements may have used any of our builds. Put on one zero, their energies agreed within 0.13 meV per atom in nine of ten, but about one magnetic run in fifty ended in another state."}}, "run_times": {"relaxation_and_ground_state": ["The learned potential PET-MAD, first guess at the structure, which DFT may not use (6 atoms): 8 s on 4 vCPUs (AMD EPYC).", "r²SCAN+rVV10 single point, 8 runs (6 atoms): from 9 s (36 k-points, spin-polarised) to 67 s (150 k-points, spin-polarised, light settings) on 4 vCPUs (Intel Xeon), summing to 4.1 min.", "r²SCAN+rVV10 single point, 2 runs (12 atoms, 100 k-points, spin-polarised, light settings): 4 to 13 s each on 16 vCPUs.", "r²SCAN+rVV10 relaxation, 5 runs (6 atoms): from 4 s (245 k-points, 5 steps) to 23 s (392 k-points, 5 steps) on 16 vCPUs, summing to 62 s.", "r²SCAN+rVV10 single point, 14 runs (spin-polarised): from 10 s (12 atoms, 32 k-points, light settings) to 4.2 min (6 atoms, 864 k-points) on 4 vCPUs (Intel Xeon), summing to 15 min.", "r²SCAN+rVV10 relaxation, 2 runs (6 atoms, spin-polarised): 74 s (245 k-points, 5 steps) and 1.9 min (392 k-points, 4 steps) on 4 vCPUs (Intel Xeon).", "r²SCAN+rVV10 single point with band energies (6 atoms, 392 k-points, bands at 100 k-points, spin-polarised): 1.7 min on 4 vCPUs (Intel Xeon).", "Together these used 2.0 vCPU-hours."]}}